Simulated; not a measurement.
{"formula": "LiC5H3O2N4·2H2O", "space_group": "P1", "property": "dielectric response", "method": {"name": "r²SCAN perturbation theory for the field, and r²SCAN+rVV10 finite displacements for the vibrations, at 0 K", "program": "dft"}, "notes": ["Harmonic stretches of bonds to H lie several per cent above the real ones.", "Any group that turns in the real crystal, and would add to the static permittivity, is held here in one orientation.", "The indices and the reflectance, at normal incidence, hold well below the gap and above the vibrations, and the polarisability is by Clausius and Mossotti's relation. A single permittivity is a mean over directions, and the single index and the reflectance follow from the mean electronic permittivity. The principal indices are listed lowest first, and the birefringence is their spread.", "Tensors have x along a and y in the plane of a and b, and a Born tensor is that of the atom at its site's listed position, with a row for each direction of the field. An element's sites are numbered in the structure's order.", "The listed frequencies are harmonic, at Γ and transverse, with each degenerate set given once. Stability away from Γ wasn't calculated.", "The static permittivity is for a cell that keeps its shape, so it leaves out any part from a piezoelectric strain.", "The remaining notes are on the crystal's structure and ground state.", "The gap in r²SCAN+rVV10 is typically 20 to 30% too narrow, by our tests."], "values": {"static_permittivity": 4.11, "electronic_permittivity": 2.75, "ionic_permittivity": 1.37, "refractive_index": 1.66, "principal_refractive_indices": [1.423, 1.742, 1.784], "birefringence": 0.361, "reflectance_below_the_gap": 0.061, "electronic_polarisability_Å3_per_formula_unit": 16.4, "static_permittivity_tensor": [[3.89, -0.92, -0.64], [-0.92, 3.66, 0.2], [-0.64, 0.2, 4.8]], "electronic_permittivity_tensor": [[2.55, -0.53, -0.14], [-0.53, 2.69, -0.2], [-0.14, -0.2, 3.0]], "born_charges_e": [{"site": "Li", "mean": 1.11, "tensor": [[0.92, 0.02, -0.07], [0.01, 1.05, -0.07], [-0.08, -0.14, 1.36]]}, {"site": "C1", "mean": 0.93, "tensor": [[0.69, -0.31, -0.32], [-0.44, 0.73, -0.12], [-0.06, -0.42, 1.38]]}, {"site": "C2", "mean": 0.34, "tensor": [[0.37, -0.17, -0.56], [-0.2, 0.16, 0.44], [-0.39, 0.22, 0.48]]}, {"site": "C3", "mean": 1.83, "tensor": [[2.03, -1.46, -0.62], [-1.47, 1.97, 0.22], [-0.66, 0.2, 1.48]]}, {"site": "C4", "mean": 1.79, "tensor": [[0.94, -0.55, -0.23], [-0.6, 1.22, -0.61], [-0.19, -0.84, 3.21]]}, {"site": "C5", "mean": -0.51, "tensor": [[-0.73, 0.76, -0.14], [0.65, -0.83, 0.13], [0.2, -0.2, 0.04]]}, {"site": "O1", "mean": -1.25, "tensor": [[-1.36, 0.36, 0.22], [0.28, -1.11, -0.05], [0.21, -0.07, -1.28]]}, {"site": "O2", "mean": -1.73, "tensor": [[-1.99, 1.25, 0.78], [1.27, -1.86, -0.66], [0.61, -0.36, -1.35]]}, {"site": "O3", "mean": -1.33, "tensor": [[-1.01, 0.1, 0.41], [0.04, -1.07, -0.23], [0.1, -0.43, -1.9]]}, {"site": "O4", "mean": -1.67, "tensor": [[-0.69, -0.01, 0.14], [-0.02, -1.17, 0.48], [0.23, 0.35, -3.14]]}, {"site": "N1", "mean": -0.65, "tensor": [[-0.65, 0.16, 0.32], [0.19, -0.5, -0.23], [0.21, -0.15, -0.79]]}, {"site": "N2", "mean": -1.23, "tensor": [[-0.89, 0.33, 0.36], [0.56, -1.02, 0.06], [-0.17, 0.72, -1.78]]}, {"site": "N3", "mean": -0.79, "tensor": [[-0.8, 0.47, 0.25], [0.56, -0.93, -0.12], [-0.03, 0.24, -0.65]]}, {"site": "N4", "mean": -1.06, "tensor": [[-0.84, 0.42, 0.32], [0.4, -0.81, 0.07], [0.5, -0.04, -1.54]]}, {"site": "H1", "mean": 0.69, "tensor": [[0.85, -0.51, -0.37], [-0.45, 0.67, 0.4], [-0.33, 0.4, 0.55]]}, {"site": "H2", "mean": 0.18, "tensor": [[0.2, 0.01, 0.03], [0.01, 0.16, 0.01], [0.06, 0.03, 0.18]]}, {"site": "H3", "mean": 0.76, "tensor": [[0.99, -0.66, -0.02], [-0.64, 1.13, 0.12], [-0.02, 0.05, 0.16]]}, {"site": "H4", "mean": 0.61, "tensor": [[0.73, 0.14, -0.35], [0.14, 0.29, -0.11], [-0.36, -0.08, 0.82]]}, {"site": "H5", "mean": 0.55, "tensor": [[0.51, -0.27, 0.29], [-0.26, 0.75, -0.32], [0.24, -0.3, 0.39]]}, {"site": "H6", "mean": 0.72, "tensor": [[0.39, -0.04, -0.43], [-0.08, 0.31, 0.27], [-0.1, 0.02, 1.45]]}, {"site": "H7", "mean": 0.7, "tensor": [[0.33, -0.04, 0], [0.04, 0.84, 0.34], [0.03, 0.81, 0.92]]}], "infrared_active_frequencies_cm-1": [77, 97, 124, 146, 171, 182, 205, 213, 241, 246, 253, 290, 355, 377, 411, 453, 467, 500, 530, 587, 644, 672, 679, 695, 716, 733, 765, 780, 784, 833, 846, 859, 875, 890, 913, 946, 966, 1067, 1144, 1172, 1226, 1308, 1333, 1403, 1420, 1447, 1495, 1547, 1605, 1624, 1636, 1652, 1681, 3156, 3207, 3233, 3239, 3259, 3283, 3458], "permittivity_that_each_adds": [0.0, 0.07, 0.03, 0.01, 0.08, 0.02, 0.01, 0.02, 0.05, 0.05, 0.04, 0.14, 0.02, 0.01, 0.06, 0.05, 0.03, 0.04, 0.01, 0.01, 0.01, 0.01, 0.01, 0.0, 0.01, 0.02, 0.02, 0.04, 0.01, 0.02, 0.01, 0.03, 0.04, 0.03, 0.03, 0.0, 0.02, 0.0, 0.01, 0.0, 0.01, 0.01, 0.0, 0.01, 0.02, 0.01, 0.0, 0.0, 0.01, 0.05, 0.01, 0.06, 0.0, 0.02, 0.02, 0.01, 0.0, 0.04, 0.0, 0.01], "other_optical_frequencies_cm-1": [], "highest_polar_longitudinal_frequency_cm-1": 3477}, "structure": {"cell": {"a": 4.434, "b": 5.44, "c": 8.351, "alpha": 105.48, "beta": 103.2, "gamma": 94.7}, "sites": [["Li", "1a", -0.0038, 0.0018, 0.0005], ["C", "1a", 0.1162, 0.6483, 0.5011], ["C", "1a", 0.2314, 0.6192, 0.7643], ["C", "1a", 0.7942, 0.9838, 0.5326], ["C", "1a", 0.93, 0.7681, 0.264], ["C", "1a", 0.9769, 0.822, 0.6062], ["O", "1a", 0.3772, 0.2153, 0.166], ["O", "1a", 0.6456, 0.1468, 0.6044], ["O", "1a", 0.7402, 0.2554, 0.9455], ["O", "1a", 0.8858, 0.7556, 0.1067], ["N", "1a", 0.0528, 0.8007, 0.7713], ["N", "1a", 0.1019, 0.6138, 0.3342], ["N", "1a", 0.2767, 0.5209, 0.6047], ["N", "1a", 0.7877, 0.9469, 0.3617], ["H", "1a", 0.3025, 0.3752, 0.2219], ["H", "1a", 0.3364, 0.5517, 0.8715], ["H", "1a", 0.4111, 0.3791, 0.5733], ["H", "1a", 0.4986, 0.2528, 0.0886], ["H", "1a", 0.6471, 0.0503, 0.2973], ["H", "1a", 0.6917, 0.2129, 0.8187], ["H", "1a", 0.8249, 0.4414, 0.993]], "relaxed_in": "r²SCAN+rVV10", "starting_structure": "a measured one from the Crystallography Open Database"}, "ground_state": {"method": "r²SCAN+rVV10", "program": "dft", "energy_above_hull_meV_per_atom": 81, "magnetic_order": "none"}, "notes_on_the_results": {"notes": ["Of the 1.37 that the ions add to the mean permittivity, 0.14 comes from the vibration at 290 cm⁻¹ (kinetic energy 69% O and 12% N). The polar vibrations' mean frequency, weighted by what each adds and taken over inverse squares, is 265 cm⁻¹.", "The lowest optical vibration's kinetic energy is 51% O, 22% C and 19% N, and the highest one's 94% H.", "The remaining notes are on the crystal's structure and ground state.", "Its volume ends 5% smaller than in the measured structure from which it began. The calculation leaves out thermal and zero-point expansion."], "on_the_method": {"known_error": "In our tests against measurements, in r²SCAN, electronic permittivities of main-group and closed-shell compounds were typically 4% too high (65 crystals), and static ones under 20 were 4% off (85, mostly measured at room temperature), but no tested crystal was molecular or hydrogen-bonded."}}, "run_times": {"this_property": ["r²SCAN+rVV10 finite-difference Γ-point phonons with their ground state (21 atoms, 60 k-points): 5.5 min on 16 vCPUs (Intel Xeon).", "r²SCAN DFPT permittivity and Born charges with their ground state (21 atoms, 60 k-points, further k-points of its own for the field's response): 11 s on 16 vCPUs (AMD EPYC).", "Together these used 92 vCPU-minutes."]}}